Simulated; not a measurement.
{"material": "amorphous Co₆₅Nb₂₀Hf₁₀Si₅", "nominal_atomic_percent": {"Co": 65.0, "Hf": 10.0, "Nb": 20.0, "Si": 5.0}, "how_its_cells_were_made": "The learned potential PET-OMat-S 1.0 cooled 4 melts of about 100 atoms (starting temperature 2200 to 2500 K) at 25 to 28 K/ps, with its pressure corrected to DFT's, to 45% of their starting temperature, and then to 300 K in a few ps. VASP, in r²SCAN at one k-point, with collinear spin from a ferromagnetic start, then relaxed each glass's atoms and volume at 0 K. So fast a quench leaves more disorder than a real glass has, and the composition may really crystallise or unmix.", "cell": "Number 2 of 4. One cell's values scatter about the glass's.", "atoms_in_the_cell": {"Co": 66, "Hf": 10, "Nb": 20, "Si": 5}, "structure": {"method": "A learned potential's quench, relaxed in r²SCAN by VASP.", "cubic_cell_side_angstrom": 10.991, "positions_angstrom": {"Co": [[3.92, 1.33, 7.33], [4.32, 9.44, 4.02], [5.6, 6.59, 4.78], [0.01, 4.44, 5.91], [3.25, 10.31, 0.22], [5.94, 1.47, 6.05], [3.32, 1.81, 1.54], [7.74, 5.07, 8.97], [8.75, 9.97, 9.32], [0.76, 9.55, 0.27], [6.42, 4.83, 0.28], [6.33, 8.65, 5.56], [4.98, 3.45, 7.07], [10.43, 5.48, 1.92], [2.48, 7.97, 10.63], [1.75, 3.01, 10.47], [8.84, 5.36, 6.65], [10.82, 0.66, 4.49], [5.82, 6.39, 9.64], [9.79, 6.25, 8.69], [0.19, 6.81, 10.61], [9.6, 3.78, 8.31], [8.86, 1.21, 8.44], [9.64, 5.42, 4.21], [5.66, 2.1, 2.65], [3.7, 8.47, 1.93], [1.89, 6.16, 6.12], [0.64, 1.36, 1.67], [0.14, 0.01, 8.73], [9.18, 1.29, 2.99], [3.24, 3.71, 8.58], [3.94, 4.01, 10.8], [9.08, 3.2, 4.94], [8.43, 8.1, 7.13], [4.77, 10.35, 6.36], [5.03, 10.54, 8.72], [6.9, 0.4, 10.06], [10.74, 2.23, 9.62], [10.43, 10.09, 2.51], [6.94, 7.09, 0.76], [1.22, 8.78, 6.73], [1.84, 1.74, 8.26], [5.68, 4.0, 9.17], [1.54, 7.19, 8.44], [7.42, 4.91, 4.68], [8.03, 7.09, 4.96], [8.8, 5.62, 0.12], [7.3, 9.56, 0.36], [2.04, 8.1, 4.19], [8.59, 0.87, 5.63], [5.63, 8.37, 7.94], [9.95, 2.87, 1.06], [0.99, 5.73, 3.99], [5.77, 2.51, 0.3], [10.04, 10.24, 6.75], [7.6, 1.28, 1.19], [3.97, 5.33, 6.29], [6.09, 1.82, 8.52], [6.08, 5.77, 2.65], [3.16, 3.45, 3.48], [1.91, 1.56, 3.82], [10.38, 7.58, 3.54], [10.76, 4.47, 10.58], [6.55, 10.78, 4.22], [8.23, 6.46, 2.69], [2.13, 5.53, 10.4]], "Hf": [[2.12, 10.35, 2.64], [0.95, 4.67, 8.24], [3.69, 8.07, 6.15], [7.26, 10.49, 7.29], [2.61, 9.75, 8.77], [9.44, 8.19, 1.09], [0.04, 3.27, 3.54], [1.98, 0.04, 6.02], [2.37, 3.23, 5.9], [7.92, 3.82, 2.28]], "Nb": [[5.29, 10.94, 1.54], [3.5, 6.12, 3.64], [8.69, 9.46, 4.65], [7.56, 3.09, 6.91], [8.06, 2.91, 10.2], [5.31, 3.89, 4.63], [3.97, 1.49, 9.99], [9.69, 0.3, 0.19], [6.36, 6.06, 7.04], [4.24, 0.97, 4.28], [1.34, 7.35, 1.84], [10.66, 8.59, 8.91], [3.74, 6.34, 8.69], [1.94, 4.38, 1.58], [6.2, 8.34, 2.76], [10.62, 2.03, 6.78], [10.55, 7.16, 6.09], [4.24, 6.36, 0.81], [5.1, 8.76, 10.49], [7.77, 7.71, 9.44]], "Si": [[8.05, 10.33, 2.31], [4.76, 4.03, 1.94], [7.22, 2.04, 4.27], [0.27, 9.39, 4.66], [1.47, 0.69, 10.56]]}}, "density": {"method": "The volume that VASP's r²SCAN gave after the learned potential's quench.", "known_error": "Against 31 measured amorphous metals it was 3% high on average, and its root-mean-square error in a change was 9%.", "g_per_cm3": 9.6}}